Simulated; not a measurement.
{"formula": "ScZrNi", "space_group": "Cm", "property": "relaxed structure and formation energy", "method": {"name": "r²SCAN", "program": "dft", "known_error": "On magnetic metals in our tests, it missed measured formation enthalpies by 0.08 eV per atom and volumes by 2% on average. Its competing phases and elements may have used any of our builds. Put on one zero, their energies agreed within 0.13 meV per atom in nine of ten, but about one magnetic run in fifty ended in another state."}, "notes": ["A learned potential took the relaxation's first steps, and DFT finished it. No distortion of lower symmetry was looked for, except any that an order of spins or orbitals brings, so the crystal may be unstable against one.", "The hull is built from a list of measured and predicted phases of these elements, in the same method. Most of those were relaxed by a learned potential and then loosely by DFT, which in a few left the potential's cell as it was.", "In our tests the cohesive energies of 22 transition metals missed by 0.4 eV per atom on average, and a compound carries its elements' errors in proportion.", "The states at the Fermi level are averaged over about 0.1 eV.", "A label such as Sc1 counts that element's sites, in the structure's order.", "The formation energy is relative to hcp Sc (ferromagnetic in r²SCAN, unlike the real metal; the moments lower that metal by about 40 meV per Sc atom), ω-Zr (lower in r²SCAN than its usual form) and ferromagnetic fcc Ni."], "caution": "Some of these results are doubtful; see the notes after them.", "values": {"formation_energy_eV_per_atom": -0.287, "energy_above_hull_meV_per_atom": 70, "cohesive_energy_eV_per_atom": 5.08, "band_gap_eV": 0.0, "states_at_fermi_level_per_eV_per_atom": 0.78, "unenhanced_sommerfeld_coefficient_mJ_per_K2_per_mol_of_atoms": 1.83, "density_g_per_cm3": 5.67, "volume_Å3_per_atom": 19.04, "magnetic_order": "ferromagnetic", "kind_of_order_is_decided_in_this_method": false, "net_moment_μB_per_formula_unit": 0.46, "dimensions_of_bonding": 3, "is_polar": true, "nearest_neighbours_Å": {"Zr–Ni": 2.57, "Sc–Ni": 2.6}, "neighbours": {"Sc1": "4 Ni (2 at 2.60 and 2 at 2.80 Å), 4 Sc (2 at 3.29 and 2 at 3.32 Å) and 6 Zr (1 at 3.34, 4 at 3.38 and 1 at 3.40 Å)", "Sc2": "3 Ni (2 at 2.64 and 1 at 2.69 Å), 6 Zr at 3.15 to 3.40 Å and 4 Sc (2 at 3.29 and 2 at 3.32 Å)", "Zr1": "4 Ni (2 at 2.60 and 2 at 2.82 Å), 4 Zr (2 at 3.27 and 2 at 3.32 Å) and 6 Sc (2 at 3.31, 2 at 3.38 and 2 at 3.40 Å)", "Zr2": "3 Ni (2 at 2.57 and 1 at 2.72 Å), 6 Sc at 3.15 to 3.38 Å and 4 Zr (2 at 3.27 and 2 at 3.32 Å)", "Ni1": "4 Zr (2 at 2.57 and 2 at 2.82 Å), 3 Sc (2 at 2.60 and 1 at 2.69 Å) and 1 Ni at 2.61 Å", "Ni2": "3 Zr (2 at 2.60 and 1 at 2.72 Å), 1 Ni at 2.61 Å and 4 Sc (2 at 2.64 and 2 at 2.80 Å)"}, "lowest_mixture_of_other_formulas": [{"formula": "Sc2Ni", "space_group": "Pnma", "share_of_atoms": 0.471, "formation_energy_eV_per_atom": -0.337, "structure_is_by_analogy": true}, {"formula": "ZrNi", "space_group": "Cmcm", "share_of_atoms": 0.353, "formation_energy_eV_per_atom": -0.456, "structure_is_from": "the Materials Project"}, {"formula": "ScZr8", "space_group": "P6/mmm", "share_of_atoms": 0.176, "formation_energy_eV_per_atom": -0.02, "structure_is_by_analogy": true}], "energy_above_that_mixture_meV_per_atom": 36}, "structure": {"cell": {"a": 11.31, "b": 3.319, "c": 7.419, "beta": 124.89}, "sites": [["Sc", "2a", 0, 0, 0], ["Sc", "2a", 0.4349, 0, 0.317], ["Zr", "2a", 0.1838, 0, 0.7636], ["Zr", "2a", 0.7559, 0, 0.4567], ["Ni", "2a", 0.4608, 0, 0.7004], ["Ni", "2a", 0.7204, 0, 0.062]], "relaxed_in": "r²SCAN", "before_relaxation": {"source": "a calculated one from the Alexandria database", "space_group": "Cm", "cell": {"a": 11.299, "b": 3.381, "c": 7.366, "beta": 125.22}, "sites": [["Sc", "2a", 0, 0, 0], ["Sc", "2a", 0.4364, 0, 0.316], ["Zr", "2a", 0.1911, 0, 0.7607], ["Zr", "2a", 0.7544, 0, 0.4502], ["Ni", "2a", 0.463, 0, 0.702], ["Ni", "2a", 0.7221, 0, 0.0595]]}}, "notes_on_the_results": {"notes": ["The crystal lies 70 meV per atom above another structure of this formula, one built by analogy with a form of ScNiSn, in space group Pnma. That structure has a formation energy of −0.357 eV per atom and 18.8 Å³ per atom, and is listed with 12 atoms in its primitive cell. On its own mesh of k-points, that structure's gap is zero in r²SCAN.", "The relaxed crystal is itself among the listed phases, one from Alexandria.", "The magnetic order is undecided, since a rougher run with opposed spins, which are slight within the atomic spheres, ended near or below parallel spins and wasn't followed up. DFT often gives a metal weak moments that the real one lacks, so this one's may not be real."]}, "run_times": {"relaxation_and_ground_state": ["The learned potential PET-OMat, first guess at the structure, which DFT may not use (6 atoms): 10 s on 4 vCPUs (AMD EPYC).", "r²SCAN single point, 8 runs (6 atoms): from 13 s (288 k-points, light settings) to 44 s (800 k-points) on 4 vCPUs, summing to 4.0 min.", "r²SCAN single point, 5 runs (spin-polarised): from 22 s (12 atoms, 144 k-points, light settings) to 53 s (12 atoms, 200 k-points, light settings) on 16 vCPUs (AMD EPYC), summing to 2.8 min.", "r²SCAN relaxation, 2 runs (6 atoms, 375 k-points, 7 steps): 13 s and 35 s (spin-polarised) on 16 vCPUs (AMD EPYC).", "r²SCAN single point with band energies (6 atoms, 800 k-points, bands at 546 k-points, spin-polarised): 53 s on 16 vCPUs (AMD EPYC).", "Together these used 88 vCPU-minutes."]}}